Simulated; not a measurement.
{"formula": "Ce15B8N25", "space_group": "R-3c", "property": "a calculation that gave no result", "of": "relaxed structure and ground state", "method": {"name": "optB88-vdW", "program": "VASP 6.6.1", "in_general": "The crystal is relaxed with density functional theory in VASP, a plane-wave PAW code, using optB88-vdW, a nonlocal van der Waals functional, with spin. DFT starts from a learned potential's guess (PET-MAD or PET-OMat) where that lies near the starting structure, and from the starting structure too where the guess goes far. A few collinear magnetic orders are tried wherever a moment survives, and the relaxation keeps the starting symmetry unless such an order lowers it. All this is at 0 K, for perfectly ordered crystals, without zero-point energy, spin–orbit coupling or a Hubbard U. VASP gives the energies, forces and stresses, and our own optimiser moves the atoms and the cell, with the stress corrected for the finite cutoff."}, "notes": ["Its times may leave out other runs that it had begun."], "structure": {"relaxed_in": null, "starting_structure": "a measured one from the Crystallography Open Database", "before_relaxation": {"space_group": "R-3c", "cell": {"a": 14.5, "c": 21.155}, "sites": [["Ce", "18e", 0.1494, 0, 0.25], ["Ce", "36f", 0.0018, 0.2597, 0.8373], ["Ce", "36f", 0.0161, 0.158, 0.0719], ["B", "12c", 0, 0, 0.165], ["B", "36f", 0.029, 0.469, 0.626], ["N", "6b", 0, 0, 0], ["N", "36f", 0.003, 0.207, 0.957], ["N", "36f", 0.0077, 0.4833, 0.4203], ["N", "36f", 0.0147, 0.1063, 0.8333], ["N", "36f", 0.044, 0.453, 0.821]]}}, "notes_on_the_results": {"notes": ["It was stopped before it finished."]}, "run_times": {"this_calculation": ["The learned potential PET-MAD, first guess at the structure, which DFT may not use (96 atoms): 20 s on 4 vCPUs (AMD EPYC).", "VASP, optB88-vdW single point (96 atoms, 4 k-points, spin-polarised, light settings): 4.8 h on 32 vCPUs (Intel Xeon).", "The learned potential PET-OMat, finite-difference Hessian to precondition DFT's relaxation (96 atoms): 28 s on 4 vCPUs (AMD EPYC).", "VASP, optB88-vdW relaxation, unfinished (96 atoms, 3×3×3 k-mesh, spin-polarised): 5.0 h on 32 vCPUs (AMD EPYC).", "Together these used 313 vCPU-hours."]}}